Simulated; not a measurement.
{"formula": "Y3BiO7", "space_group": "P-1", "property": "point defect", "of": {"defect": "Cl on O's site", "site": ["O", "2i", 0.0672, 0.6517, 0.6206]}, "method": {"name": "HSE06 supercell at one k-point, with the atoms held where r²SCAN left them after a search in PBEsol, and corrected for its size", "program": "VASP 6.6.1, with our DFT code for the band gap and the permittivities, and pydefect 0.10.1 for the correction"}, "notes": ["Only the nearest neighbours are listed, so longer bonds may be left out.", "In such a compound of Bi, HSE06's gap may be too wide as well as too narrow, and the levels' depths err with it.", "The remaining notes are on the crystal's structure and ground state.", "The gap in r²SCAN is typically 20 to 30% too narrow, by our tests."], "caution": "The crystal's structure or ground state is in some doubt; see the notes after the results.", "structure": {"cell": {"a": 6.497, "b": 6.488, "c": 7.643, "alpha": 73.1, "beta": 89.69, "gamma": 81.3}, "sites": [["Y", "2i", 0.2651, 0.4768, 0.3869], ["Y", "2i", 0.271, 0.4629, 0.8827], ["Y", "2i", 0.462, 0.9944, 0.2516], ["Bi", "1a", 0, 0, 0], ["Bi", "1b", 0, 0, 0.5], ["O", "2i", 0.0672, 0.6517, 0.6206], ["O", "2i", 0.0741, 0.6708, 0.0366], ["O", "2i", 0.1209, 0.9013, 0.2754], ["O", "2i", 0.2964, 0.0712, 0.5145], ["O", "2i", 0.2996, 0.0759, 0.9517], ["O", "2i", 0.4436, 0.3515, 0.1671], ["O", "2i", 0.4545, 0.3624, 0.6555]], "relaxed_in": "r²SCAN", "starting_structure": "a guess, made by putting other elements into another crystal's structure, and relaxing or resizing it with learned potentials"}, "values": {"host_band_gap_eV": 3.05, "stable_charges": [1, -1], "transition_levels": [{"charges": "+1/-1", "above_valence_band_eV": 1.81, "below_conduction_band_eV": 1.24}]}, "ground_state": {"method": "r²SCAN", "program": "our DFT code", "energy_above_hull_meV_per_atom": 0, "magnetic_order": "none"}, "notes_on_the_results": {"notes": ["Charges from +1 to −1 were calculated, in a supercell of 66 atoms whose images lie 9.9 Å apart. There, at one mean-value k-point, away from Γ, VASP relaxed 13 defect structures with PBEsol, and then, with r²SCAN, the best at each charge that the defect held. A relaxation stops, often at its first step in the second functional, once it is predicted to gain under 4 meV more in the first or 8 meV in the second, and that gain is counted. One that runs out of steps may have up to 50 meV left. The size correction (after Kumagai and Oba) uses a static permittivity of 15 to 21 by axis. Of three sites it is on the one that is lowest at a charge of +1, by 0.55 and 1.10 eV in PBEsol. Its other charges were started only there, and on another site its levels may differ. Of the seven sites that O has, only three were calculated.", "VASP then ran HSE06 on three of the defect's structures and on the perfect cell, with the atoms held. Those are the states that were stable in r²SCAN or might become so, and the hybrid hasn't tested any other charge. The valence-band top is the perfect cell's highest level, moved by r²SCAN's step from its k-point to the true top, and the gap of 3.0 eV is HSE06's by our DFT code. These values leave out spin–orbit coupling, which widens the ground state's gap by 0.04 eV.", "As the Fermi level rises through the gap, the defect's charge goes from +1 to −1. (+1/−1) lies 1.81 eV above the valence-band top and 1.24 eV below the conduction-band bottom. It takes more than one electron at once (negative U), and there the charge 0 lies 0.14 eV higher.", "Counting from the valence-band top, the study from r²SCAN's energies, in the same gap, has (+1/−1) at 1.84 eV.", "At a charge of +1, it has 3 Y at 2.56 to 2.78 Å, 1 Bi at 2.60 Å and 4 O at 2.78 to 3.09 Å, where O had 1 Bi at 2.15 Å, 3 Y at 2.32 to 2.62 Å and 4 O at 2.72 to 3.07 Å. At a charge of −1, it has 3 Y at 2.55 to 2.84 Å, 1 Bi at 2.74 Å and 4 O at 2.79 to 3.04 Å, where O had 1 Bi at 2.15 Å, 3 Y at 2.32 to 2.62 Å and 4 O at 2.72 to 3.07 Å.", "The remaining notes are on the crystal's structure and ground state.", "Learned potentials relaxed some other structures of this formula and put them higher, and DFT didn't calculate them, so one may still be lower."], "on_the_method": {"known_error": "Twenty donors' levels were 0.13 eV from measured ones on average, but the eight deeper than 0.1 eV were 0.3 off and the worst 1.2."}}, "run_times": {"this_property": ["Our DFT code, r²SCAN single point (22 atoms, 36 k-points): 11 s on 4 vCPUs (AMD EPYC).", "Our DFT code, HSE06 single point with band energies (22 atoms, 36 k-points, bands at 1 k-point): 3.3 min on 16 vCPUs (AMD EPYC).", "Our DFT code, r²SCAN single point with band energies (22 atoms, 75 k-points, bands at 4 k-points): 8 s on 16 vCPUs (AMD EPYC).", "Our DFT code, r²SCAN DFPT Γ-point phonons, permittivity and Born charges with their ground state (22 atoms, 60 k-points, further k-points of its own for the field's response): 93 s on 16 vCPUs (AMD EPYC).", "pydefect, finite-size charge corrections, 14 runs: 2 to 3 s each on 4 vCPUs, summing to 31 s.", "Its runs, timed or not, include those on the perfect crystal, and the semilocal search for the defect's structures."]}}